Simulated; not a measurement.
{"property": "segregation of a dopant, solute or vacancy to a planar fault", "host": "Ru", "host_structure": "fcc", "fault": "coherent twin boundary on (1 1 1)", "guest": "Cd on a site of Ru", "series": ["Guests on sites of Ru at the coherent twin boundary on (1 1 1) in fcc Ru"], "definition": "A segregation energy is that of the cell with the guest at a site, less that with it at the reference, 8.7 Å from the fault's middle. A negative one means that the fault binds the guest.", "method": "r²SCAN in our DFT code, with plane waves and PAW, in a fixed periodic cell of 192 sites, in which the faults lie 17 Å apart and the guest 9.3 Å from its images. The learned potential PET-MAD, which knows no charge, relaxed 15 starts, with the guest or its neighbours pushed off each site. r²SCAN relaxed every atom, from each ideal site, keeping each start's symmetry. The plane waves faded out smoothly about a cutoff of 450 eV, with Gaussian smearing of 0.2 eV, and energies are taken to zero width. It was relaxed on 4×4×1 k-points, and its energy is on 7×7×2. Our DFT code's search for lower electronic states ran on each final structure, on the coarser mesh, and included magnetic ones. PBEsol and RPBE repeated the main sites as single points on r²SCAN's structures, at 360 and 360 eV. The structures were scaled by 0.996 for PBEsol and 1.012 for RPBE, which brings the pure host to that functional's own volume. As one of a random few per cent, r²SCAN's single points were repeated in VASP 6.6.1, at 520 eV and from our DFT code's moments, on the coarser mesh and with our DFT code's change to the finer one added. There is no spin–orbit coupling, and no vibration or temperature. Neighbours are listed out to 3.27 Å, or to 1.22 times the nearest one's distance if that is more.", "known_errors": "No segregation energy has been checked directly. The changes that they imply in an intrinsic fault's energy missed their check against four measured alloys of Cu and Ag, with 5 to 10% of solute: all fell, as measured, but the median error was 75% (8 mJ/m²), and the three of Cu fell too far. Wider or longer cells, or denser k-meshes, moved the energies of ten substitutional solutes in nonmagnetic elemental metals by 0.005 eV (5%) on average, and at most by 0.02. Larger cells weren't tried in compounds. A search with three times the starts and no symmetry changed one of 13 cases drawn at random, none of them an interstitial, by over 0.01 eV. That was Ni in TiN, by 0.06, which can leave its site in several directions. A metal's expansion is an estimate, corrected by the finer mesh's stress and a guessed stiffness, and can differ by 0.05 Å from its relaxed structure's.", "doubts": ["Some of these results are doubtful; see the notes after them."], "segregation_energy_on_the_site_nearest_the_fault's_middle_eV": {"r2SCAN": 0.397, "PBEsol": 0.362, "RPBE": 0.381, "r2SCAN in VASP": 0.392}, "agreement": "The methods agree on the sign. They span 0.035, or 9% of their mean size.", "lowest_site_near_the_fault": {"height_ang": -4.36, "segregation_energy_eV": {"r2SCAN": -0.093, "PBEsol": -0.093, "RPBE": -0.086, "r2SCAN in VASP": -0.094}}, "sites": [{"height_ang": 0.0, "segregation_energy_eV": {"r2SCAN": 0.397, "PBEsol": 0.362, "RPBE": 0.381, "r2SCAN in VASP": 0.392}, "r2SCAN": {"without_the_guest": {"stacking": "hexagonal", "neighbours_ang": "6 Ru at 2.638, 6 Ru at 2.677", "bader_charge_e": 0.01}, "neighbours_ang": "6 Ru at 2.716, 6 Ru at 2.764", "move_off_the_site_ang": 0.0, "bader_charge_e": 0.26, "segregation_on_the_coarser_mesh_eV": 0.435}}, {"height_ang": -2.14, "segregation_energy_eV": {"r2SCAN": 0.268, "PBEsol": 0.246, "RPBE": 0.251, "r2SCAN in VASP": 0.264}, "r2SCAN": {"without_the_guest": {"stacking": "cubic", "neighbours_ang": "3 Ru at 2.638, 6 Ru at 2.677, 3 Ru at 2.709", "bader_charge_e": 0.0}, "neighbours_ang": "3 Ru at 2.746, 3 Ru at 2.753, 6 Ru at 2.764", "move_off_the_site_ang": 0.08, "bader_charge_e": 0.25, "segregation_on_the_coarser_mesh_eV": 0.284}}, {"height_ang": -4.36, "segregation_energy_eV": {"r2SCAN": -0.093, "PBEsol": -0.093, "RPBE": -0.086, "r2SCAN in VASP": -0.094}, "r2SCAN": {"without_the_guest": {"stacking": "cubic", "neighbours_ang": "3 Ru at 2.661, 6 Ru at 2.677, 3 Ru at 2.709", "bader_charge_e": -0.01}, "neighbours_ang": "6 Ru at 2.763, 3 Ru at 2.779, 3 Ru at 2.784", "move_off_the_site_ang": 0.02, "bader_charge_e": 0.25, "segregation_on_the_coarser_mesh_eV": -0.082}}, {"height_ang": -6.53, "segregation_energy_eV": {"r2SCAN": 0.123}, "r2SCAN": {"without_the_guest": {"stacking": "cubic", "neighbours_ang": "3 Ru at 2.661, 6 Ru at 2.677, 3 Ru at 2.682", "bader_charge_e": 0.01}, "neighbours_ang": "6 Ru at 2.760, 6 Ru at 2.772", "move_off_the_site_ang": 0.01, "bader_charge_e": 0.26, "segregation_on_the_coarser_mesh_eV": 0.116}}, {"height_ang": -8.72, "role": "the reference", "stands_at_eV": 0.0, "r2SCAN": {"without_the_guest": {"stacking": "cubic", "neighbours_ang": "6 Ru at 2.677, 6 Ru at 2.682", "bader_charge_e": 0.0}, "neighbours_ang": "6 Ru at 2.762, 6 Ru at 2.777", "move_off_the_site_ang": 0.0, "bader_charge_e": 0.25}}], "change_in_the_fault's_energy_for_each_percent_of_those_sites_mJ_per_m2": {"about": "It's an estimate for dilute guests spread at random, with no segregation. One part sums the energies on the 5 atomic planes of Ru nearest the fault, and is uncertain by about 15.9, from the reference alone. The other is from the fault's own stress, as each per cent changes the lattice by +0.139%, taken as alike along all axes.", "r2SCAN": 13.9, "its_parts": {"from_the_sites": 19.3, "from_the_lattice": -5.4}}, "relaxation_volume_at_the_reference_from_the_cell's_pressure_r2SCAN_ang3": 5.6, "clean_fault_r2SCAN": {"energy_mJ_per_m2": -252, "expansion_along_the_normal_ang": -0.04, "volume_for_each_site_ang3": 13.53}, "perfect_crystal_r2SCAN": {"space_group": "Fm-3m (225)", "unstrained_cell_to_which_the_indices_refer": {"a_ang": 3.786, "b_ang": 3.786, "c_ang": 3.786, "alpha": 90.0, "beta": 90.0, "gamma": 90.0}, "bulk_modulus_at_fixed_shape_and_sites_GPa": 332}, "structures_r2SCAN": {"about": "The atoms are those nearest the guest, in Å from it, with z along the fault's normal.", "cell_ang": [[8.031, -4.636, 0.0], [0.0, 9.273, 0.0], [0.0, 0.0, 34.883]], "at_a_height_of_0.0_ang": ["Cd 0.000 0.000 0.000", "Ru 1.357 2.353 0.000", "Ru 2.716 -0.001 0.000", "Ru -1.359 -2.352 0.000", "Ru 1.359 -2.352 0.000", "Ru -2.716 -0.001 0.000", "Ru -1.357 2.353 0.000", "Ru -1.402 0.810 -2.239", "Ru -1.402 0.810 2.239", "Ru 0.000 -1.619 -2.239", "Ru 0.000 -1.619 2.239", "Ru 1.402 0.810 -2.239", "Ru 1.402 0.810 2.239", "Ru -2.667 -1.540 -2.132", "Ru -2.667 -1.540 2.132", "Ru 2.667 -1.540 -2.132", "Ru 2.667 -1.540 2.132", "Ru 0.000 3.079 -2.132", "Ru 0.000 3.079 2.132", "Ru 4.012 0.781 -2.147", "Ru 4.012 0.781 2.147", "Ru -2.683 3.084 -2.147", "Ru -2.683 3.084 2.147", "Ru -1.329 -3.865 -2.147", "Ru -1.329 -3.865 2.147", "Ru 1.329 -3.865 -2.147", "Ru 1.329 -3.865 2.147", "Ru 2.683 3.084 -2.147", "Ru 2.683 3.084 2.147", "Ru -4.012 0.781 -2.147"], "at_the_reference": ["Cd 0.000 0.000 0.000", "Ru 1.381 2.392 0.000", "Ru 2.762 0.000 0.000", "Ru -1.381 -2.392 0.000", "Ru 1.381 -2.392 0.000", "Ru -2.762 0.000 0.000", "Ru -1.381 2.392 0.000", "Ru 1.385 0.800 -2.270", "Ru -1.385 -0.800 2.270", "Ru 1.385 -0.800 2.270", "Ru 0.000 -1.600 -2.270", "Ru 0.000 1.600 2.270", "Ru -1.385 0.800 -2.270", "Ru 2.655 1.533 2.177", "Ru -2.655 -1.533 -2.177", "Ru 0.000 -3.066 2.177", "Ru 2.655 -1.533 -2.177", "Ru -2.655 1.533 2.177", "Ru 0.000 3.066 -2.177", "Ru 1.335 0.771 4.370", "Ru -1.335 -0.771 -4.370", "Ru 0.000 -1.541 4.370", "Ru 1.335 -0.771 -4.370", "Ru -1.335 0.771 4.370", "Ru 0.000 1.541 -4.370", "Ru 4.015 2.318 0.000", "Ru 0.000 4.636 0.000", "Ru 4.015 -2.318 0.000", "Ru -4.007 -0.779 2.202", "Ru 2.678 3.081 -2.202"]}, "notes_on_the_results": {"doubts": ["The two farthest sites differ by 0.123 eV, or 31% of the largest energy near the fault, so the reference is that uncertain."]}, "run_times": ["r²SCAN relaxation of the perfect crystal, in our DFT code (1 atoms): 14 s on 8 vCPUs (AMD EPYC).", "r²SCAN relaxation of a fault, with single points of it and of the perfect crystal, in our DFT code (16 atoms): 452 s on 16 vCPUs (AMD EPYC).", "a search of a guest's sites and forms on the learned potential PET-MAD (192 atoms): 105 s on 16 vCPUs (AMD EPYC).", "r²SCAN runs of the wide cell without a guest, in our DFT code, 2 runs (192 atoms): 258 to 582 s each on 16 vCPUs (AMD EPYC, AMD EPYC 9755).", "r²SCAN relaxation and single point of a guest at one site, in our DFT code, 5 runs (192 atoms): 1,839 to 4,926 s each on 32 vCPUs (AMD EPYC, Intel Xeon).", "PBEsol search for the perfect crystal's volume, in our DFT code (1 atoms): 8 s on 8 vCPUs (AMD EPYC).", "PBEsol single points on r²SCAN's structures, in our DFT code, 4 runs (192 atoms): 1,083 to 2,196 s each on 16 vCPUs (AMD EPYC 9755, Intel Xeon 6975P-C).", "RPBE search for the perfect crystal's volume, in our DFT code (1 atoms): 7 s on 8 vCPUs (AMD EPYC).", "RPBE single points on r²SCAN's structures, in our DFT code, 4 runs (192 atoms): 1,151 to 2,222 s each on 16 vCPUs (AMD EPYC 9755, Intel Xeon 6975P-C)."]}